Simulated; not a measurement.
{"series": "Pt adatoms on Ge(100), with different endings", "what_changes": "the surface's ending", "about": "These values are gathered from the members' own records, and the series may have further members that aren't given here. A pair of members is compared in the methods that have both. The methods disagree on it if two put it in opposite orders, each by more than any stated margin, and it's otherwise too close to tell if one is within that margin. Signs are counted likewise. A percentage is null where the mean size is within the margin. Agreement between methods doesn't show that they're right.", "quantities": [{"quantity": "adsorption energy, in eV", "methods_and_checks": ["Plane-wave PAW in the DFT code. Sites and paths were searched on a learned potential that was corrected to each member's first method, and were converged in every semilocal one, while any hybrid's values are single points. An adsorption energy is from the clean slab and the free atom, and is negative where the atom binds. Against 26 measured adsorption energies of metal atoms, nearly all on metals, r²SCAN+rVV10's median error is 26% (0.53 eV; always guessing the measured median gives 15%), and it binds too strongly in 21. That misses our mark of 10%."], "members": [{"member": "Ge(100)-(2×1), with one H on each dimer atom", "note": "Its own record lists a doubt, and the adatom is only metastable on the surface. A rearranged structure has an adsorption energy of -5.02 eV in r²SCAN+rVV10. Its lowest site has opened a bond of the surface's caps.", "r²SCAN+rVV10": -4.651, "rev-vdW-DF2": -4.519, "PBEsol": -4.937}, {"member": "bare Ge(100), with buckled dimers (p(2×2))", "note": "Its own record lists a doubt, and the adatom is only metastable on the surface. A rearranged structure has an adsorption energy of -5.71 eV in r²SCAN+rVV10.", "r²SCAN+rVV10": -5.14, "rev-vdW-DF2": -5.072, "PBEsol": -5.475, "HSE06+D3(BJ)": -4.709}], "agreement": {"margin": 0.02, "all methods": {"on_each_member's_sign": {"agree": 2, "disagree": 0}, "on_each_pair's_order": {"agree": 1, "disagree": 0}}, "rev-vdW-DF2 against r²SCAN+rVV10": {"on_each_member's_sign": {"agree": 2, "disagree": 0}, "on_each_pair's_order": {"agree": 1, "disagree": 0}, "mean_difference": 0.1, "mean_absolute_difference_as_percent_of_the_mean_size": 2.0, "mean_absolute_difference_in_changes_between_members_as_percent_of_their_mean_size": 13.1}, "PBEsol against r²SCAN+rVV10": {"on_each_member's_sign": {"agree": 2, "disagree": 0}, "on_each_pair's_order": {"agree": 1, "disagree": 0}, "mean_difference": -0.311, "mean_absolute_difference_as_percent_of_the_mean_size": 6.3, "mean_absolute_difference_in_changes_between_members_as_percent_of_their_mean_size": 10.0}}}]}